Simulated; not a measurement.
{"formula": "Ga7BN8", "space_group": "Cm", "property": "vacancy", "of": {"defect": "N vacancy", "site": ["N", "4b", 0.0777, 0.2775, 0.5267], "charge": 0}, "method": {"name": "r²SCAN supercell, relaxed in a fixed cell", "program": "dft", "known_error": "In 25 pure metals the vacancy's energy was 0.3 eV from the measured one on average and up to 1.1 eV off, and five vacancies other than O's in compounds with a gap were 0.2 to 1.1 eV too low; no alloy or metallic compound was checked, and of magnetic compounds only two oxides, whose O vacancies were 0.3 and 0.9 eV too high."}, "notes": ["It is in a supercell of 96 atoms that repeats every 10.1 Å.", "In the compound the chemical potential of N is at most its element's, and wherever it is lower, the vacancy costs less by as much.", "Only the neutral defect was calculated, though in a crystal with a gap a charged one may cost less.", "An element's sites are numbered in the order in which the structure lists them.", "The remaining notes are on the crystal's structure and ground state.", "The gap in r²SCAN is typically 20 to 30% too narrow, by our tests."], "values": {"formation_energy_with_its_atom_put_in_its_element_eV": 3.05, "the_same_with_no_atom_moved_eV": 4.56, "element_as": "N₂ molecules", "change_of_net_moment_muB": 1.0}, "structure": {"cell": {"a": 10.127, "b": 6.215, "c": 7.377, "beta": 133.1}, "sites": [["Ga", "2a", 0, 0, 0], ["Ga", "2a", 0.0972, 0, 0.6761], ["Ga", "2a", 0.5184, 0, 0.0025], ["Ga", "4b", 0.2661, 0.2506, 0.5136], ["Ga", "4b", 0.3446, 0.2446, 0.1737], ["B", "2a", 0.5934, 0, 0.6744], ["N", "2a", 0.3287, 0, 0.0038], ["N", "2a", 0.4301, 0, 0.6711], ["N", "2a", 0.792, 0, 0.9683], ["N", "2a", 0.9101, 0, 0.6752], ["N", "4b", 0.0777, 0.2775, 0.5267], ["N", "4b", 0.1548, 0.2452, 0.1754]], "relaxed_in": "r²SCAN", "starting_structure": "an ordered model of a disordered alloy, made by putting other elements into a structure from the Materials Project or the Crystallography Open Database and relaxing it with the learned potential PET-OMat"}, "ground_state": {"method": "r²SCAN", "program": "dft", "energy_above_hull_meV_per_atom": 136, "magnetic_order": "none"}, "notes_on_the_results": {"notes": ["Of the sites that DFT relaxed, the cheapest is N5.", "Relaxing moves the nearest atoms: 1 B by 0.54 Å outwards; 3 Ga by between 0.22 Å inwards and 0.01 Å outwards. The distances that shorten by 0.4 Å or more, to under 3.6 Å, are 3 B–N from 3.65 to 3.21 Å.", "The crystal's gap in r²SCAN is 2.54 eV, and the vacancy leaves 1.0 electrons in levels about 0.2 eV under the conduction band. In so small a cell, the vacancy's energy can lie 0.5 eV from a lone one's.", "A learned potential (PET-OMat) gave DFT its first guesses, and found no other low minimum by pushing the atoms around this vacancy. From the undistorted crystal, DFT reached the same energy. Also relaxed: N3, 0.11 eV higher (its largest move is B's 0.51 Å and its highest filled level lies about 2.9 eV above the valence band); N2, 0.32 eV higher (its largest move is B's 0.51 Å and its highest filled level lies about 2.9 eV above the valence band); N1, 0.55 eV higher (its largest move is Ga's 0.22 Å and its highest filled level lies about 1.8 eV above the valence band); N6, 0.65 eV higher; N4, 0.75 eV higher."]}, "run_times": {"this_property": ["The learned potential PET-OMat, relaxations of a supercell with a vacancy (95 atoms, 6 defect positions): 3.1 min on 16 vCPUs (AMD EPYC).", "r²SCAN relaxation in a fixed cell, 19 runs (6 k-points): from 35 s (95 atoms, 6 steps) to 1.9 min (95 atoms, spin-polarised, 9 steps) on 16 vCPUs (AMD EPYC), summing to 18 min.", "r²SCAN single point, 26 runs (95 atoms): from 25 s (6 k-points) to 2.6 min (3×3×3 k-mesh, spin-polarised) on 16 vCPUs (AMD EPYC), summing to 19 min.", "r²SCAN single point, 2 runs (16 atoms): 13 s (36 k-points) and 29 s (162 k-points) on 4 vCPUs (AMD EPYC).", "Together these used 11 vCPU-hours.", "Its runs, timed or not, include those on the perfect crystal, but not any shared ones behind its element's energy."]}}